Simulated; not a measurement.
{"formula": "ZnWO4", "space_group": "C2/c", "property": "Seebeck coefficient against doping and temperature", "of": {"carriers": "electrons"}, "method": {"name": "Boltzmann equation at a constant relaxation time, on r²SCAN's bands with spin–orbit coupling and without rVV10", "program": "The DFT code and BoltzTraP2 26.3.1", "known_error": "In our only tests with gaps over 1 eV in r²SCAN, on three oxides and TiCoSb, whose gaps reach 2.2 eV, it fell short of all 14 measured coefficients, typically by a third."}, "notes": ["BoltzTraP2 interpolated the bands from 285 k-points that symmetry leaves distinct, and misses further points near the edges by about 1 meV.", "Each mass is that of one parabolic band with as many electrons and the same conductivity or Seebeck coefficient.", "The values without an axis are for grains of all orientations side by side. In so low a symmetry the axes are the conductivity's principal ones, which are found anew at each doping and temperature.", "While one sign of carrier conducts, the coefficient depends on how the relaxation time changes with energy, and not on its length. The second set of values has scattering in proportion to the density of states, which in doped crystals missed measurements by more, nearly always falling short, and sometimes had the wrong sign.", "Doping only moves the Fermi level in the static crystal's bands, which is crude at 10²¹ per cm³. Phonon drag and polarons are left out, and whether the crystal can be so doped or so heated isn't calculated.", "The remaining notes are on the crystal's structure and ground state.", "In a wide-gap oxide of Ti, V, Nb, Ta, Mo or W, the gap in r²SCAN+rVV10 is typically 0 to 15% below the measured edge of absorption, by our tests."], "caution": "Some of these results are doubtful; see the notes after them.", "values": {"net_doping_per_cm3": [1e+18, 1e+19, 1e+20, 1e+21], "seebeck_coefficient_microvolt_per_K": {"300 K": [-683, -484, -289, -116], "600 K": [-765, -566, -369, -177], "900 K": [-800, -601, -403, -206]}, "seebeck_coefficient_with_scattering_by_density_of_states_microvolt_per_K": {"300 K": [-637, -439, -244, -78], "600 K": [-723, -524, -328, -145], "900 K": [-767, -569, -371, -179]}, "seebeck_coefficient_by_axis_microvolt_per_K": {"best conducting": {"300 K": [-687, -489, -294, -126], "600 K": [-771, -573, -375, -181], "900 K": [-799, -600, -402, -201]}, "second": {"300 K": [-672, -474, -277, -92], "600 K": [-734, -535, -337, -141], "900 K": [-766, -568, -370, -246]}, "third": {"300 K": [-688, -489, -292, -126], "600 K": [-787, -589, -392, -208], "900 K": [-837, -638, -440, -172]}}, "conductivity_over_relaxation_time_1e18_per_ohm_m_s": {"300 K": [0.008, 0.08, 0.81, 8.1], "600 K": [0.0079, 0.079, 0.79, 7.7], "900 K": [0.0073, 0.073, 0.73, 7.0]}, "conductivity_over_relaxation_time_by_axis_1e18_per_ohm_m_s": {"best conducting": {"300 K": [0.012, 0.12, 1.2, 13], "600 K": [0.013, 0.13, 1.3, 13], "900 K": [0.012, 0.12, 1.2, 12]}, "second": {"300 K": [0.0075, 0.075, 0.75, 6.9], "600 K": [0.0062, 0.062, 0.61, 5.4], "900 K": [0.0049, 0.049, 0.49, 5.0]}, "third": {"300 K": [0.0042, 0.042, 0.42, 4.1], "600 K": [0.0045, 0.045, 0.45, 4.6], "900 K": [0.0048, 0.048, 0.48, 4.3]}}, "fermi_level_above_the_conduction_band_bottom_eV": {"300 K": [-0.14, -0.08, -0.02, 0.08], "600 K": [-0.33, -0.22, -0.1, 0.05], "900 K": [-0.55, -0.37, -0.19, 0.01]}, "conductivity_mass_in_electron_masses": {"300 K": [3.5, 3.5, 3.5, 3.5], "600 K": [3.6, 3.6, 3.6, 3.7], "900 K": [3.9, 3.9, 3.9, 4.0]}, "seebeck_mass_in_electron_masses": {"300 K": [4.3, 4.3, 4.3, 4.3], "600 K": [4.1, 4.1, 4.1, 3.9], "900 K": [3.6, 3.6, 3.6, 3.4]}, "highest_power_factor_over_relaxation_time_1e10_W_per_m_K2_s": {"300 K": 11, "600 K": 24, "900 K": 30}, "doping_at_that_power_factor_per_cm3": {"300 K": 9e+20, "600 K": 1e+21, "900 K": 1e+21}, "seebeck_coefficient_at_that_power_factor_microvolt_per_K": {"300 K": -126, "600 K": -177, "900 K": -206}, "gap_of_these_bands_eV": 3.52}, "structure": {"cell": {"a": 6.424, "b": 12.383, "c": 4.757, "beta": 131.7}, "sites": [["Zn", "4e", 0, 0.119, 0.25], ["W", "4e", 0, 0.5914, 0.25], ["O", "8f", 0.2251, 0.4551, 0.2557], ["O", "8f", 0.2282, 0.3222, 0.7672]], "relaxed_in": "r²SCAN+rVV10", "starting_structure": "a calculated one from the Alexandria database"}, "ground_state": {"method": "r²SCAN+rVV10", "program": "dft", "energy_above_hull_meV_per_atom": 67, "magnetic_order": "none"}, "notes_on_the_results": {"notes": ["The bands have a gap of 3.52 eV, against a gap of 3.54 eV without spin–orbit coupling.", "Within 0.3 eV of their bottom, the conduction bands have minima at Γ (one valley).", "The highest power factor is sought among the dopings of 10¹⁷ to 10²¹ per cm³ that give the coefficient the carriers' own sign, and leave the Fermi level within 0.5 eV of the gap. At 600 and 900 K it is still rising at one of those limits.", "The remaining notes are on the crystal's structure and ground state.", "The crystal lies 67 meV per atom above another structure of this formula, a measured one (COD 1520641) in space group P2/c."]}, "run_times": {"this_property": ["r²SCAN single point, 2 runs (12 atoms): 7 s (75 k-points) and 11 s (252 k-points) on 4 vCPUs (AMD EPYC).", "r²SCAN single point with band energies (12 atoms, 75 k-points, bands at 142 k-points): 6 s on 16 vCPUs (AMD EPYC).", "r²SCAN single point with band energies, 2 runs (12 atoms, 75 k-points, bands at 30 k-points): 6 to 9 s each on 4 vCPUs (AMD EPYC).", "r²SCAN+SOC single point with band energies, 2 runs (12 atoms, 75 k-points): 9 s (bands at 86 k-points) and 42 s (bands at 239 k-points) on 16 vCPUs.", "BoltzTraP2, band interpolation and Boltzmann transport (12 atoms, 12 bands, 285 irreducible k-points): 9 s on 4 vCPUs (AMD EPYC).", "BoltzTraP2, band interpolation and search for valleys (12 atoms, 12 bands, 285 irreducible k-points): 3 s on 4 vCPUs (AMD EPYC).", "Together these used 18 vCPU-minutes."]}}